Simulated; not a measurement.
{"series": "Na on C's site in different crystals, at a charge of +2, as a scatterer of heat", "what_changes": "the host, in order of its own conductivity", "about": "These values are gathered from the members' own records, and the series may have further members that aren't given here. A pair of members is compared in the methods that have both. The methods disagree on it if two put it in opposite orders, each by more than any stated margin, and it's otherwise too close to tell if one is within that margin. Signs are counted likewise. A percentage is null where the mean size is within the margin. Agreement between methods doesn't show that they're right.", "quantities": [{"quantity": "the thermal resistivity that 1e20 defects per cm³ add at 300 K, in m K/kW", "methods_and_checks": ["Each value is from VASP's force constants in that method, our T-matrix for one defect, and phono3py's Boltzmann equation, with our own sum over the three lowest branches. HSE06 and PBEsol take part of their force constants from r²SCAN, so the three aren't independent. Scattering by free carriers is left out, and for dopants that give them the measured added resistivity is typically four times r²SCAN's. For other impurities r²SCAN's is typically off by a factor of 1.6, either way. Both missed our pass mark of 1.5. Defects nearly always lower the conductivity, so the tally of signs says little here."], "members": [{"member": "4H-SiC", "note": "It's rough in HSE06 and PBEsol, for a reason that its own record gives. It's at 2b (0.3333, 0.6667, 0.4381). In r²SCAN the guest has moved 1.2 Å off the site of the C that it replaces, so it isn't a plain substitution, and is more like an interstitial beside a vacancy.", "r²SCAN": 4.95, "HSE06": 5.32, "PBEsol": 5.53}, {"member": "3C-SiC", "note": "It's rough in every method, for a reason that its own record gives. In r²SCAN the guest has moved 0.9 Å off the site of the C that it replaces, so it isn't a plain substitution.", "r²SCAN": 4.23, "HSE06": 4.39, "PBEsol": 4.6}], "agreement": {"all methods": {"on_each_member's_sign": {"agree": 2, "disagree": 0}, "on_each_pair's_order": {"agree": 1, "disagree": 0}}, "HSE06 against r²SCAN": {"on_each_member's_sign": {"agree": 2, "disagree": 0}, "on_each_pair's_order": {"agree": 1, "disagree": 0}, "mean_difference": 0.265, "mean_absolute_difference_as_percent_of_the_mean_size": 5.8, "mean_absolute_difference_in_changes_between_members_as_percent_of_their_mean_size": 29.2}, "PBEsol against r²SCAN": {"on_each_member's_sign": {"agree": 2, "disagree": 0}, "on_each_pair's_order": {"agree": 1, "disagree": 0}, "mean_difference": 0.475, "mean_absolute_difference_as_percent_of_the_mean_size": 10.3, "mean_absolute_difference_in_changes_between_members_as_percent_of_their_mean_size": 29.2}}}, {"quantity": "the fall in the conductivity, as a mean over directions, at 300 K with 1e20 defects per cm³, in per cent", "methods_and_checks": ["Each value is from VASP's force constants in that method, our T-matrix for one defect, and phono3py's Boltzmann equation, with our own sum over the three lowest branches. HSE06 and PBEsol take part of their force constants from r²SCAN, so the three aren't independent. Scattering by free carriers is left out, and for dopants that give them the measured added resistivity is typically four times r²SCAN's. For other impurities r²SCAN's is typically off by a factor of 1.6, either way. Both missed our pass mark of 1.5. Defects nearly always lower the conductivity, so the tally of signs says little here."], "members": [{"member": "4H-SiC", "note": "It's rough in HSE06 and PBEsol, for a reason that its own record gives. It's at 2b (0.3333, 0.6667, 0.4381). In r²SCAN the guest has moved 1.2 Å off the site of the C that it replaces, so it isn't a plain substitution, and is more like an interstitial beside a vacancy.", "r²SCAN": 67.1, "HSE06": 70.7, "PBEsol": 69.6}, {"member": "3C-SiC", "note": "It's rough in every method, for a reason that its own record gives. In r²SCAN the guest has moved 0.9 Å off the site of the C that it replaces, so it isn't a plain substitution.", "r²SCAN": 66.9, "HSE06": 69.4, "PBEsol": 68.0}], "agreement": {"margin": 1.0, "all methods": {"on_each_member's_sign": {"agree": 2, "disagree": 0}, "on_each_pair's_order": {"agree": 0, "disagree": 0, "too_close_to_tell": 1}}, "HSE06 against r²SCAN": {"on_each_member's_sign": {"agree": 2, "disagree": 0}, "on_each_pair's_order": {"agree": 0, "disagree": 0, "too_close_to_tell": 1}, "mean_difference": 3.05, "mean_absolute_difference_as_percent_of_the_mean_size": 4.6, "mean_absolute_difference_in_changes_between_members_as_percent_of_their_mean_size": null}, "PBEsol against r²SCAN": {"on_each_member's_sign": {"agree": 2, "disagree": 0}, "on_each_pair's_order": {"agree": 0, "disagree": 0, "too_close_to_tell": 1}, "mean_difference": 1.8, "mean_absolute_difference_as_percent_of_the_mean_size": 2.7, "mean_absolute_difference_in_changes_between_members_as_percent_of_their_mean_size": null}}}, {"quantity": "the guest's mean stiffness against being moved alone, as a change in per cent from that of the atom that it replaces", "methods_and_checks": ["Each value is from VASP's force constants in that method, our T-matrix for one defect, and phono3py's Boltzmann equation, with our own sum over the three lowest branches. HSE06 and PBEsol take part of their force constants from r²SCAN, so the three aren't independent. Scattering by free carriers is left out, and for dopants that give them the measured added resistivity is typically four times r²SCAN's. For other impurities r²SCAN's is typically off by a factor of 1.6, either way. Both missed our pass mark of 1.5."], "members": [{"member": "4H-SiC", "note": "It's rough in HSE06 and PBEsol, for a reason that its own record gives. It's at 2b (0.3333, 0.6667, 0.4381). In r²SCAN the guest has moved 1.2 Å off the site of the C that it replaces, so it isn't a plain substitution, and is more like an interstitial beside a vacancy.", "r²SCAN": -61.0, "HSE06": -63.0, "PBEsol": -64.0}, {"member": "3C-SiC", "note": "It's rough in every method, for a reason that its own record gives. In r²SCAN the guest has moved 0.9 Å off the site of the C that it replaces, so it isn't a plain substitution.", "r²SCAN": -69.0, "HSE06": -70.0, "PBEsol": -70.0}], "agreement": {"margin": 2.0, "all methods": {"on_each_member's_sign": {"agree": 2, "disagree": 0}, "on_each_pair's_order": {"agree": 1, "disagree": 0}}, "HSE06 against r²SCAN": {"on_each_member's_sign": {"agree": 2, "disagree": 0}, "on_each_pair's_order": {"agree": 1, "disagree": 0}, "mean_difference": -1.5, "mean_absolute_difference_as_percent_of_the_mean_size": 2.3, "mean_absolute_difference_in_changes_between_members_as_percent_of_their_mean_size": 12.5}, "PBEsol against r²SCAN": {"on_each_member's_sign": {"agree": 2, "disagree": 0}, "on_each_pair's_order": {"agree": 1, "disagree": 0}, "mean_difference": -2.0, "mean_absolute_difference_as_percent_of_the_mean_size": 3.1, "mean_absolute_difference_in_changes_between_members_as_percent_of_their_mean_size": 25.0}}}]}